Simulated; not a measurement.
{"formula": "Pb3MnCl8", "space_group": "C222", "property": "refractive index and optical absorption", "method": {"name": "r²SCAN+U+rVV10 by independent particles, moved to HSE06's gap, without excitons, local fields, phonons or spin–orbit coupling", "program": "dft", "known_error": "We have no test on magnets, and in our tests on 54 other crystals with direct gaps over 1.2 eV, it missed the refractive index measured below the gap by 3% on average."}, "notes": ["In a magnet one shift for all transitions is crude, and those within an ion's own shell, which colour many such crystals, are missing. If p, d or f levels of Pb form a band edge, spin–orbit coupling mixes them, which can shrink the spread between polarisations.", "Spin–orbit coupling, which is left out, narrows the band gap by an estimated 0.84 eV, and may move the onsets by as much. A solar cell's efficiency could be far from this one.", "The onsets share the error of HSE06's gap. In our tests on 44 magnetic insulators of 3d metals, HSE06 missed the measured gap, mostly an edge of absorption, by 0.7 eV on average, and was usually too wide.", "Coordinates of k are in the reciprocal axes of the conventional cell.", "The remaining notes are on the crystal's structure and ground state.", "In our tests on five chlorides and bromides, the gap in r²SCAN with a U was up to 1.5 eV too narrow.", "With spin–orbit coupling a gap in r²SCAN+U+rVV10 is usually too narrow, so it needn't be nearer the real one than the gap without.", "r²SCAN+U+rVV10 can choose the wrong magnetic order, or give one to a crystal that really has none."], "caution": "The crystal's structure or ground state is in some doubt; see the notes after the results.", "values": {"refractive_index_at_long_wavelengths": 1.96, "electronic_permittivity": 3.84, "refractive_index_at_589_nm": 2.03, "refractive_index_at_589_nm_by_polarisation": {"along a": 2.02, "along b": 1.99, "along c": 2.09}, "birefringence_at_long_wavelengths": 0.076, "birefringence_at_589_nm": 0.102, "abbe_number": 17, "onset_of_direct_absorption_at_1_per_μm_eV": 3.64, "onset_above_band_gap_eV": 0.08, "onset_of_direct_absorption_at_10_per_μm_eV": 3.98, "direct_absorption_at_589_nm_per_μm": 0, "efficiency_of_an_ideal_solar_cell_0.5_μm_thick_by_direct_absorption_percent": 0.7}, "structure": {"cell": {"a": 7.932, "b": 11.784, "c": 8.166}, "sites": [["Pb", "2a", 0, 0, 0], ["Pb", "4k", 0.25, 0.25, 0.7436], ["Mn", "2d", 0, 0, 0.5], ["Cl", "4g", 0, 0.2454, 0], ["Cl", "4h", 0, 0.2156, 0.5], ["Cl", "8l", 0.2295, 0.0048, 0.7227]], "relaxed_in": "r²SCAN+U+rVV10 (U = 1.7 eV on Mn)", "starting_structure": "a calculated one from the Alexandria database"}, "ground_state": {"method": "r²SCAN+U+rVV10", "program": "dft", "energy_above_hull_meV_per_atom": 94, "magnetic_order": "ferromagnetic", "kind_of_order_is_decided_in_this_method": false}, "notes_on_the_results": {"notes": ["Every transition is moved up by 0.45 eV, which makes the least direct gap 3.60 eV, as in HSE06. The band gap in HSE06 is 3.56 eV, and without a phonon or the flip of a spin nothing is absorbed between the two.", "The transition across r²SCAN+U+rVV10's least direct gap, at the zone-boundary point k = (0, 1, 0), is allowed: its Kane energy 2|p|²/m is 2.73 eV, as a mean over polarisations (0.00 along a, 0.00 along b and 8.2 along c). Another strong transition lies only 0.10 eV higher, and isn't counted.", "Some polarisation reaches 1 per μm at 3.62 eV, and at 4.16 eV all of them do, a spread of 0.54 eV. By axis, it is first reached at 3.63 eV along a, 4.16 eV along b and 3.62 eV along c.", "Up to 11 eV, the mean ε₂, smoothed by 0.1 eV, has a peak of 6.9 at 6.4 eV.", "The remaining notes are on the crystal's structure and ground state.", "The magnetic order is undecided, since the lowest states are too close to rank with confidence. The spins lie 7.1 Å or more apart and hardly couple, so they would be paramagnetic at all but the lowest temperatures."]}, "run_times": {"this_property": ["HSE06 single point with band energies (12 atoms, 3×3×3 k-mesh, bands at 4 k-points, spin-polarised): 44 s on 16 vCPUs (Intel Xeon).", "PBEsol+U single point (12 atoms, 8 k-points, spin-polarised): 10 s on 4 vCPUs (Intel Xeon).", "HSE06 single point (12 atoms, 3×3×3 k-mesh, spin-polarised): 25 s on 16 vCPUs (Intel Xeon).", "r²SCAN+U+rVV10 single point with independent-particle optics (12 atoms, 128 k-points, 64-point k-mesh for the optics, 131 bands, k·p interpolation between the k-points, spin-polarised): 80 s on 16 vCPUs (Intel Xeon).", "r²SCAN+U+rVV10 single point with independent-particle optics (12 atoms, 128 k-points, 1 k-point for the optics, 33 empty bands, spin-polarised): 2.2 min on 16 vCPUs (Intel Xeon).", "Together these used 76 vCPU-minutes."]}}